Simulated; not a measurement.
{"formula": "PdAg2Al6", "space_group": "Immm", "property": "orbital make-up of the electronic states", "method": {"name": "r²SCAN, with Löwdin's projections of the states", "program": "our DFT code", "known_error": "In our tests on 61 crystals, our DFT code and VASP agreed within 0.05 eV on a centre and 1 point on a share nine times in ten, but another choice of orbitals often changes a share by 10 to 60% of itself, and typically moves a centre by 0.1 eV, or by 0.3 for an early metal's d and 0.7 for a metal's p."}, "notes": ["Our DFT code projects the states on free atoms' orbitals, made orthogonal by Löwdin's method, and our own script averages over energy, so counts and shares are approximate.", "A shell's centre is the mean energy of the middle 80% of its filled states, over all its element's atoms, and its marks are the means around their 10% and 90% points. Its count includes its share of the bonds, so a formally empty shell has one too.", "Energies are from the Fermi level, and states are counted down to −12 eV, or −17 for Al 3p. A shell may have gaps between its marks, so its centre is a mean and needn't be a level. Weight in a distant band can pull a mark far out, and the centre too.", "Densities of states are of both spins, and are converged to about 5%, except beside narrow peaks and in dips. Those at the Fermi level are averaged over about 0.1 eV, so beside a steep edge they take in its tail.", "The rest of the states lies in shells that aren't named, such as most elements' outer s, or in no orbital, as between the atoms. Most metals' empty p shells aren't projected on, so their neighbours' counts and shares take in part of that weight."], "values": {"filled_shells": {"Pd 4d": {"electrons_per_atom": 9.3, "centre_eV": -4.44, "lower_mark_eV": -5.7, "upper_mark_eV": -2.9}, "Ag 4d": {"electrons_per_atom": 9.7, "centre_eV": -6.36, "lower_mark_eV": -7.1, "upper_mark_eV": -5.3}, "Al 3p": {"electrons_per_atom": 2.2, "centre_eV": -3.38, "lower_mark_eV": -7.4, "upper_mark_eV": -0.6}}, "states_at_the_fermi_level_per_eV_per_atom": 0.32, "mean_states_per_eV_per_atom_in_ranges_from_the_fermi_level": {"−1.5 to 0 eV": 0.37, "−0.3 to 0 eV": 0.33, "0 to 0.3 eV": 0.3, "0 to 1.5 eV": 0.24}, "shares_at_the_fermi_level_percent": {"Al 3p": 74, "Pd 4d": 4, "Ag 4d": 3, "the rest": 18}, "states_at_the_fermi_level_per_eV_per_atom_of_its_element": {"Pd 4d": 0.12, "Ag 4d": 0.044, "Al 3p": 0.36}}, "structure": {"cell": {"a": 4.235, "b": 6.024, "c": 12.706}, "sites": [["Pd", "2a", 0, 0, 0], ["Ag", "4i", 0, 0, 0.3339], ["Al", "4h", 0, 0.2617, 0.5], ["Al", "8l", 0, 0.2444, 0.1628]], "relaxed_in": "r²SCAN", "starting_structure": "a calculated one from the Alexandria database"}, "ground_state": {"method": "r²SCAN", "program": "our DFT code", "energy_above_hull_meV_per_atom": 15, "magnetic_order": "none"}, "notes_on_the_results": {"notes": ["Within 1.5 eV of the Fermi level the density of states, per eV and atom and averaged over about 0.1 eV, is highest (0.44) at the lower end of that range. Within 1.5 eV of the Fermi level it is lowest (0.18) at +1.10 eV."]}, "run_times": {"this_property": ["Our DFT code, r²SCAN single point with density of states (9 atoms, 9×9×9 k-mesh, 16×16×16 k-mesh for the density of states): 32 s on 16 vCPUs (AMD EPYC)."]}}